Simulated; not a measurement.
{"formula": "Hg2GePo4", "space_group": "I-4", "property": "electric field gradients and quadrupole couplings", "method": {"name": "r²SCAN+rVV10", "program": "dft", "known_error": "These runs use's own PAW data, which differ from the ground state's."}, "notes": ["The gradients are for atoms at rest. Vzz is the tensor's principal value of largest size. A coupling is the size of eQVzz/h, for the isotope's tabulated quadrupole moment Q (Stone, IAEA, INDC(NDS)-0833, 2021). A site's number counts its element's sites in the structure's order.", "Spin–orbit coupling is left out, which can move the gradients at and beside Hg and Po. In our tests it moved some heavy elements' by next to nothing, and Bi's in Bi₂Se₃ by over half.", "The remaining notes are on the crystal's structure and ground state.", "Nearly all the compounds of Po from which the hull is built are copies of like elements' compounds, so a missing competing phase is likelier than usual."], "caution": "Some of these results are doubtful; see the notes after them.", "values": {"sites": {"Hg1": {"Vzz_1e21_V_per_m2": 2.61, "asymmetry": 0.0, "Vzz_axis": "along c", "isotope": "201Hg", "quadrupole_coupling_size_MHz": 24.4, "highest_NQR_line_MHz": 12.2}, "Hg2": {"Vzz_1e21_V_per_m2": 6.39, "asymmetry": 0.0, "Vzz_axis": "along c", "isotope": "201Hg", "quadrupole_coupling_size_MHz": 59.8, "highest_NQR_line_MHz": 29.9}, "Ge": {"Vzz_1e21_V_per_m2": -0.26, "asymmetry": 0.0, "isotope": "73Ge", "quadrupole_coupling_size_MHz": 1.25, "highest_NQR_line_MHz": 0.209}, "Po": {"Vzz_1e21_V_per_m2": 73.4, "asymmetry": 0.35}}}, "structure": {"cell": {"a": 6.307, "c": 12.375}, "sites": [["Hg", "2a", 0, 0, 0], ["Hg", "2c", 0, 0.5, 0.25], ["Ge", "2b", 0, 0, 0.5], ["Po", "8g", 0.1958, 0.2715, 0.6379]], "relaxed_in": "r²SCAN+rVV10", "starting_structure": "a guess, made by putting other elements into another crystal's structure, with its cell estimated from like compounds, by learned potentials and a fit to DFT's volumes"}, "ground_state": {"method": "r²SCAN+rVV10", "program": "dft", "energy_above_hull_meV_per_atom": 25, "magnetic_order": "none"}, "notes_on_the_results": {"notes": ["At Ge and Po, a coarser mesh of k-points may change the gradient by up to a quarter, or by 0.04 × 10²¹ V/m² where it is small.", "We haven't compared a gradient at Hg1, Hg2 and Po with measurement, so the known error doesn't cover it.", "The remaining notes are on the crystal's structure and ground state.", "The ground state's bands, in r²SCAN+rVV10, touch or overlap only slightly, and that functional can close a real gap.", "Spin–orbit coupling takes the ground state's density of states at the Fermi level from 0.01 to 0.07 per eV per atom."]}, "run_times": {"this_property": ["r²SCAN+rVV10 single point with electric field gradients (7 atoms, 1,600 k-points): 2.8 min on 4 vCPUs (Intel Xeon).", "r²SCAN+rVV10 single point with electric field gradients on a coarser k-mesh as a check (7 atoms, 800 k-points): 2.1 min on 4 vCPUs (Intel Xeon).", "Together these used 20 vCPU-minutes."]}}